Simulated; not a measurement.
{"formula": "LiHg2GaS4", "space_group": "I-42m", "property": "refractive index and optical absorption", "method": {"name": "r²SCAN by independent particles, moved to HSE06's gap, without excitons, local fields, phonons or spin–orbit coupling", "program": "dft", "known_error": "In our tests on 54 crystals with direct gaps over 1.2 eV, it missed the refractive index measured below the gap by 3% on average, while Abbe numbers were about a quarter too high, and absorption near the edge was often only half the measured."}, "notes": ["If p, d or f levels of Hg form a band edge, spin–orbit coupling mixes them, which can shrink the spread between polarisations.", "The onsets share the error of HSE06's gap. In our tests on 150 semiconductors to which it gave 1 to 4 eV, HSE06 missed the measured gap by 0.3 eV on average, and was up to about 1 eV too narrow in ionic ones.", "The remaining notes are on the crystal's structure and ground state.", "The gap in r²SCAN is typically 20 to 30% too narrow, by our tests."], "caution": "Some of these results are doubtful; see the notes after them.", "values": {"refractive_index_at_long_wavelengths": 2.45, "electronic_permittivity": 6.0, "refractive_index_at_589_nm": 2.75, "refractive_index_at_589_nm_by_polarisation": {"across c": 2.76, "along c": 2.72}, "birefringence_at_long_wavelengths": 0.019, "birefringence_at_589_nm": 0.04, "abbe_number": null, "onset_of_direct_absorption_at_1_per_μm_eV": 2.01, "onset_above_band_gap_eV": 0.03, "onset_of_direct_absorption_at_10_per_μm_eV": 3.14, "direct_absorption_at_589_nm_per_μm": 2.2, "efficiency_of_an_ideal_solar_cell_0.5_μm_thick_by_direct_absorption_percent": 21.8}, "structure": {"cell": {"a": 5.767, "c": 11.035}, "sites": [["Li", "2a", 0, 0, 0], ["Hg", "4d", 0, 0.5, 0.25], ["Ga", "2b", 0, 0, 0.5], ["S", "8i", 0.2373, 0.2373, 0.3895]], "relaxed_in": "r²SCAN", "starting_structure": "a calculated one, made by putting other elements into a structure from the Materials Project or the Crystallography Open Database and relaxing it with the learned potential PET-OMat"}, "ground_state": {"method": "r²SCAN", "program": "dft", "energy_above_hull_meV_per_atom": 21, "magnetic_order": "none"}, "notes_on_the_results": {"notes": ["Every transition is moved up by 0.59 eV, which makes the least direct gap 1.98 eV, as in HSE06. That is also its band gap.", "The transition across r²SCAN's least direct gap, at Γ, is allowed: its Kane energy 2|p|²/m is 4.94 eV, as a mean over polarisations (7.4 across c and 0.00 along c). That is summed over the 2 transitions within about 0.03 eV of the lowest.", "Some polarisation reaches 1 per μm at 1.99 eV, and at 2.26 eV all of them do, a spread of 0.27 eV. By axis, it is first reached at 1.99 eV across c and 2.26 eV along c.", "Up to 9 eV, the mean ε₂, smoothed by 0.1 eV, has peaks of 7.2 at 3.9 eV, 7.0 at 6.8 eV and 8.9 at 8.0 eV.", "Light of 589 nm lies above the direct gap, so the index there is the real part of a complex one, which we haven't tested and which can change fast with the wavelength. The mean index rises by 0.1069 from 656 to 486 nm, for an Abbe number of 16.4, which doesn't count, since the crystal absorbs at or near those wavelengths.", "Sunlight (AM1.5G) offers 15.1 mA/cm² above the band gap of 1.98 eV, of which a film 500 nm thick on a mirror, with no reflection at its front, absorbs 14.1. With only the radiative loss of a perfect absorber with that gap, a film's efficiency would be 21.8%."]}, "run_times": {"this_property": ["HSE06 single point with band energies (8 atoms, 75 k-points, bands at 2 k-points): 16 s on 16 vCPUs (AMD EPYC).", "r²SCAN single point with independent-particle optics (8 atoms, 5×5×5 k-mesh, 75 bands, k·p interpolation between the k-points): 29 s on 4 vCPUs (Intel Xeon).", "r²SCAN single point with independent-particle optics (8 atoms, 5×5×5 k-mesh, 1 k-point for the optics, 13 empty bands): 15 s on 4 vCPUs (Intel Xeon).", "Together these used 7.2 vCPU-minutes."]}}